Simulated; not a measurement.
{"formula": "Tl3Sc2CrS6", "space_group": "C2/m", "property": "relaxed structure and formation energy", "method": {"name": "r²SCAN", "program": "our DFT code", "known_error": "On compounds other than oxides and halides in our tests, it missed measured formation enthalpies by 0.06 eV per atom and volumes by 1.6% on average. Its competing phases and elements may have used any of our builds. Put on one zero, their energies agreed within 0.13 meV per atom in nine of ten, but about one magnetic run in fifty ended in another state."}, "notes": ["A learned potential took the relaxation's first steps, and DFT finished it. No distortion of lower symmetry was looked for, except any that an order of spins or orbitals brings, so the crystal may be unstable against one.", "The values with spin–orbit coupling rest on a further run, with no atom moved and the spins started along c. All the others leave it out. In our tests on six compounds, our DFT code and VASP differed by 0.01 eV per atom on average in the coupling's effect on the formation energy.", "The hull is built from a list of measured and predicted phases of these elements, in the same method. Most of those were relaxed by a learned potential and then loosely by DFT, which in a few left the potential's cell as it was.", "In our tests the cohesive energies of 22 transition metals missed by 0.4 eV per atom on average, and a compound carries its elements' errors in proportion.", "Without spin–orbit coupling, which lowers free atoms of Tl, Pb, Bi and Po, the cohesive energy is too high.", "A label such as Tl1 counts that element's sites, in the structure's order.", "Our list of phases has no other structure of this formula, so none was compared.", "Its gap is called direct or indirect in the zone of the magnetic cell, which is twice as large as the crystal's primitive cell and folds its bands.", "r²SCAN can choose the wrong magnetic order, or give one to a crystal that really has none."], "caution": "Some of these results are doubtful; see the notes after them.", "values": {"formation_energy_eV_per_atom": -1.32, "energy_above_hull_meV_per_atom": 28, "cohesive_energy_eV_per_atom": 4.28, "band_gap_eV": 0.78, "gap_is_direct": false, "least_direct_gap_eV": 0.82, "density_g_per_cm3": 5.85, "volume_Å3_per_atom": 22.42, "magnetic_order": "antiferromagnetic", "kind_of_order_is_decided_in_this_method": true, "net_moment_μB_per_formula_unit": 0.0, "formation_energy_with_spin_orbit_eV_per_atom": -1.283, "band_gap_with_spin_orbit_eV": 0.69, "dimensions_of_bonding": 3, "is_polar": false, "nearest_neighbours_Å": {"Cr–S": 2.47, "Sc–S": 2.59, "Tl–S": 3.17}, "neighbours": {"Tl1": "6 S (4 at 3.17 and 2 at 3.23 Å) and 6 Tl (2 at 3.68 and 4 at 3.75 Å)", "Tl2": "6 S (4 at 3.17 and 2 at 3.23 Å) and 6 Tl (3 at 3.68, 2 at 3.75 and 1 at 3.83 Å)", "Sc": "6 S (4 at 2.59 and 2 at 2.61 Å) [ScS₆ octahedron, angles 82 to 95°]", "Cr": "6 S (4 at 2.47 and 2 at 2.49 Å) [CrS₆ octahedron]", "S1": "1 Cr at 2.49 Å, 2 Sc at 2.61 Å and 3 Tl (2 at 3.17 and 1 at 3.23 Å)", "S2": "1 Cr at 2.47 Å, 2 Sc at 2.59 Å and 3 Tl (2 at 3.17 and 1 at 3.23 Å)"}, "shortest_distances_of_other_pairs_Å": {"Sc–Sc": 3.73, "Sc–Cr": 3.73}, "lowest_mixture_of_other_formulas": [{"formula": "TlScS2", "space_group": "P6_3/mmc", "share_of_atoms": 0.556, "formation_energy_eV_per_atom": -1.594, "structure_is_from": "the Materials Project"}, {"formula": "TlCr3S5", "space_group": "C2/m", "share_of_atoms": 0.25, "formation_energy_eV_per_atom": -0.988, "structure_is_from": "the Materials Project"}, {"formula": "Tl3ScS3", "space_group": "P2_1/m", "share_of_atoms": 0.194, "formation_energy_eV_per_atom": -1.109, "structure_is_from": "Alexandria"}], "energy_above_that_mixture_meV_per_atom": 28}, "structure": {"cell": {"a": 6.457, "b": 11.186, "c": 7.754, "beta": 106.09}, "sites": [["Tl", "2a", 0, 0, 0], ["Tl", "4g", 0, 0.3289, 0], ["Sc", "4h", 0, 0.1667, 0.5], ["Cr", "2d", 0, 0.5, 0.5], ["S", "4i", 0.2438, 0, 0.6876], ["S", "8j", 0.2202, 0.3409, 0.6827]], "relaxed_in": "r²SCAN", "before_relaxation": {"source": "a calculated one from the Alexandria database", "space_group": "C2/m", "cell": {"a": 6.467, "b": 11.212, "c": 7.773, "beta": 106.11}, "sites": [["Tl", "2a", 0, 0, 0], ["Tl", "4g", 0, 0.3281, 0], ["Sc", "4h", 0, 0.1667, 0.5], ["Cr", "2d", 0, 0.5, 0.5], ["S", "4i", 0.2451, 0, 0.6878], ["S", "8j", 0.2196, 0.3414, 0.6823]]}}, "repeats": [{"of": "relaxation and ground state", "report": ["VASP relaxed Tl₃Sc₂CrS₆ again in r²SCAN, from our DFT code's structure but with its own starting spins, with VASP's own PAW files and energies of the elements. Our DFT code's values are in brackets.", "It has space group C2/m, with a = 6.457 Å (6.457 Å), b = 11.186 Å (11.186 Å), c = 7.753 Å (7.754 Å), β = 106.10° (106.09°), and no atom shifted by more than 0.001 Å within the cell.", "Formation energy: −1.326 eV per atom (−1.320).", "Volume: 22.42 Å³ per atom (22.42).", "Gap: 0.61 eV (0.78).", "Net moment: 3.00 μB per formula unit (0.00).", "Largest site moment: 2.80 μB (2.80).", "Magnetism: undecided, since the lowest states are too close to rank with confidence. One has opposed spins and no net moment, and the results here are for another, which is ferromagnetic, with a net moment of 3.00 μB per formula unit (μ₀M = 0.130 T). The moments within atomic spheres, whose radii are about 0.4 of each atom's shortest bond and so grow with it, are Cr 2.80 μB.", "No state is clearly lower than this one, of those found from seven collinear starts. On the structure relaxed from parallel spins, rougher runs with fewer k-points give the states these energies in meV per Cr, by the share of Cr–Cr pairs that are opposed: 2/3 at 6.46 Å and all at 7.75 Å, −3.1; 2/3 at 6.46 Å and none at 7.75 Å, −1.4; none at 6.46 Å and all at 7.75 Å, −0.7; parallel, 0. With each relaxed and with the full k-points, the best other state lies 1.6 meV per Cr lower. That is within these runs' error, and here parallel spins are shown. The gap depends on the order: in r²SCAN and on the same k-points, the other state, with opposed spins and no net moment, has a gap that is 0.19 eV wider. The list leaves out the state without moments, which lies at +2689."], "run_times": {"this_calculation": ["The learned potential PET-OMat, finite-difference Hessian to precondition DFT's relaxation, 4 runs: from 12 s (12 atoms) to 15 s (24 atoms) on 4 vCPUs, summing to 53 s."]}}], "notes_on_the_results": {"notes": ["Through its 6 S, each Tl shares edges with 6 Tl, 4 Sc and 2 Cr, and corners with 4 Sc and 2 Cr. Through its 6 S, Sc shares edges with 6 Tl, 3 Sc and 3 Cr, and corners with 6 Tl. Through its 6 S, Cr shares edges with 6 Tl and 6 Sc, and corners with 6 Tl.", "The formation energy is relative to hcp Tl, hcp Sc (ferromagnetic in r²SCAN, unlike the real metal; the moments lower that metal by about 40 meV per Sc atom), antiferromagnetic bcc Cr and orthorhombic S₈.", "Without a U, the gap in r²SCAN of a compound with moments on an open d shell can be several times too narrow."]}, "run_times": {"relaxation_and_ground_state": ["The learned potential PET-OMat, first guess at the structure, which DFT may not use (12 atoms): 7 s on 4 vCPUs (Intel Xeon).", "Our DFT code, r²SCAN single point, 5 runs (12 atoms): from 14 s (40 k-points, spin-polarised) to 17 s (80 k-points, spin-polarised, light settings) on 4 vCPUs (Intel Xeon), summing to 82 s.", "Our DFT code, r²SCAN single point, 7 runs (spin-polarised): from 6 s to 15 s (both of those: 24 atoms, 40 k-points, light settings) on 16 vCPUs, summing to 77 s.", "Our DFT code, r²SCAN relaxation, 4 runs (spin-polarised): from 11 s (12 atoms, 160 k-points, 2 steps) to 19 s (24 atoms, 80 k-points, 2 steps) on 16 vCPUs, summing to 60 s.", "Our DFT code, r²SCAN single point with band energies, 4 runs (24 atoms, spin-polarised): from 11 s (80 k-points, bands at 10 k-points) to 38 s (80 k-points, bands at 20 k-points) on 16 vCPUs, summing to 91 s.", "Our DFT code, r²SCAN+SOC single point with band energies (24 atoms, 30 k-points, bands at 11 k-points): 53 s on 16 vCPUs (Intel Xeon).", "Together these used 81 vCPU-minutes."]}}